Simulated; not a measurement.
{"material": "amorphous SiO₂/largely crystalline HfO₂ with an oxide layer of 75% Sc and 25% Ge", "family": "dipole layers between amorphous silica and largely crystalline hafnia", "design": {"dopant": "Ge", "codopant": "Sc", "share": 75}, "added_cations_1e14_per_cm2": {"Ge": 1.81, "Sc": 5.44}, "method": "Learned potentials made this structure. NEP89 quenched the two films, and PET-MAD relaxed them, and then, with every mass set to 25 u, melted the middle of the stack at 5000 K, held it at 3200 K for 4.5 ps, cooled it to 1400 K in 9 ps and then to 100 K, and relaxed it. r²SCAN at 500 eV (PAW, Γ point, dipole correction) then relaxed it for up to 12 steps, towards 0.12 eV/Å. Atoms tagged 0 stayed where the potentials put them, and those tagged 2 moved as one body. The undoped stacks' and crystalline oxides' values were calculated beforehand in the DFT code, with the same PAW files. A threshold shift is the vacuum step of a blank, which is the same stack with a layer of HfO₂, less this stack's.", "check_against_measurements": "This method missed its check: for six elements, differences between mean shifts were 0.32 V off, where 0.25 was allowed and predicting no change gives 0.44. That supports a large change's direction, and not its size. The other quantities are unchecked. No measured shift was compared for Ge. Measured with Sc alone, in other stacks: −0.05 V for a whole film of its oxide, with fixed charge taken out (Adachi et al., ECS Transactions 11(4), 157, 2007).", "limits": "There is no silicon channel, gate metal or fixed charge, and the layer was put at the interface by hand. The potentials have no explicit long-range electrostatics. PET-MAD's energies favour large dipoles more than r²SCAN's do, so it probably exaggerates differences between layers. The slab's free faces can set its gap. The melt's height is fixed by an assumed volume for each oxide, which the added thickness mostly repeats.", "note": "This is one small glass. Its step scatters from glass to glass by 0.6 to 1.2 V, depending on the layer, so only the mean of many is a prediction. A state's shares are as the DFT code divides it among the atoms, and another division would give other shares.", "zero_of_the_shifts": "The blank only adds HfO₂ to HfO₂, which should shift nothing, yet its vacuum step lies 0.26 ± 0.05 V from that of the stack with no layer, for an unknown cause. So the zero of these shifts is unsure by about that much, and those from the blank were mostly more negative than the measured ones. This layer's mean shift is negative from the blank and positive from the stack with no layer, so the calculation doesn't show which way it moves a threshold.", "threshold_shift_of_all_cells_V": {"mean": -0.05, "standard_error": 0.074, "cells": 128, "mean_from_the_stack_with_no_layer": 0.215}, "r2SCAN": {"vacuum_step_hafnia_less_silica_eV": -1.098, "slab_gap_eV": 3.965, "highest_filled_state_shares": {"Si": 0.0, "O": 0.95, "Hf": 0.05, "Sc": 0.0, "Ge": 0.0}, "lowest_empty_state_shares": {"Si": 0.03, "O": 0.41, "Hf": 0.04, "Sc": 0.43, "Ge": 0.09}, "threshold_shift_V": -0.321, "largest_force_left_eV_per_angstrom": 0.084, "dopants": {"Ge": {"effective_coordination_number": 3.96, "oxygen_bond_angstrom": 1.751, "share_of_its_oxygens_on_Si": 0.57, "share_of_its_oxygens_on_Hf": 0.14}, "Sc": {"effective_coordination_number": 4.65, "oxygen_bond_angstrom": 2.07, "share_of_its_oxygens_on_Si": 0.4, "share_of_its_oxygens_on_Hf": 0.55}}, "Si_O_Si_bridges": 43, "oxygens_on_one_Si": 11, "O_O_bonds": 0}, "structure_from_the_learned_potentials": {"cell_angstrom": [10.5, 10.5, 29.0], "elements": "Si O O Si Si Si Si O O Si Si O Si O O O O O O Si O O Si O O O O Si O Si O Si O O O O O O Si O O O Si O Si O Si Si O Si O Si Si O O Si O O O O O O O Si O Si O O O O O O O O O Hf Hf Hf O O O Hf O Hf O Hf O Hf Hf Hf O O O Hf O O Hf Hf O O Hf Hf O O O Hf O O Hf O O Hf O O O O O Hf Hf O O Hf O O Hf O O Hf Hf O O O O O O O O O O O Hf O O O O O O O O Sc Sc Ge Sc Ge O Sc Sc O O O O O O Sc O", "tags": "000110000011010101110110011001011111011101001111100011011110010010101010121212222212222122112112112121211122111211212122112212222111211211211122111111111111111111111", "positions_angstrom": [[0.76, 0.581, 6.04], [4.452, 4.374, 8.206], [8.65, 3.185, 6.929], [3.37, 3.667, 12.474], [0.254, 5.398, 9.86], [4.683, 7.5, 6.74], [5.706, 1.906, 6.133], [0.191, 9.733, 6.747], [2.17, 0.05, 5.388], [8.631, 1.666, 6.34], [5.675, 6.831, 10.426], [4.155, 6.384, 10.099], [9.533, 9.768, 7.89], [4.796, 3.726, 13.247], [4.379, 6.017, 6.127], [0.455, 4.59, 11.267], [1.183, 1.844, 6.966], [2.387, 4.701, 13.208], [8.683, 4.942, 16.151], [8.468, 1.867, 13.601], [5.341, 3.475, 5.868], [5.429, 10.194, 9.72], [7.457, 6.16, 12.643], [3.704, 10.429, 7.643], [3.813, 7.754, 8.096], [3.682, 10.248, 11.805], [10.148, 6.92, 10.009], [9.352, 4.511, 7.533], [2.787, 3.875, 6.23], [1.578, 5.422, 14.492], [4.206, 8.718, 5.749], [6.098, 3.956, 14.182], [10.271, 9.586, 9.352], [7.061, 2.667, 13.758], [10.176, 10.27, 17.824], [6.207, 10.324, 12.292], [7.197, 1.58, 5.59], [5.378, 8.184, 11.263], [3.566, 3.424, 9.341], [6.388, 5.847, 11.478], [8.646, 0.603, 7.583], [3.571, 3.962, 10.875], [1.56, 3.396, 7.177], [2.054, 3.38, 8.722], [2.892, 7.032, 9.289], [2.936, 6.188, 15.05], [0.381, 8.391, 10.313], [3.063, 0.644, 13.017], [2.0, 8.221, 9.96], [7.62, 7.162, 7.888], [9.89, 1.242, 5.347], [4.726, 0.668, 8.673], [5.117, 9.753, 11.248], [2.726, 2.147, 12.554], [8.622, 8.436, 7.885], [9.973, 4.25, 12.526], [6.858, 6.959, 9.318], [3.983, 1.85, 9.53], [6.815, 5.413, 13.901], [9.582, 4.357, 9.129], [0.354, 4.46, 6.898], [0.189, 8.732, 11.867], [4.675, 0.869, 5.413], [4.265, 4.461, 6.582], [9.326, 2.743, 12.524], [3.661, 10.243, 6.018], [1.741, 5.832, 9.164], [8.454, 5.859, 7.304], [7.625, 10.121, 17.742], [5.608, 1.663, 7.75], [8.872, 5.443, 12.39], [6.298, 7.531, 7.001], [5.397, 3.41, 18.199], [6.749, 1.585, 23.651], [7.792, 8.503, 19.748], [5.311, 1.584, 22.125], [1.232, 1.729, 18.297], [0.066, 5.079, 22.121], [6.423, 10.333, 21.838], [9.194, 5.078, 23.589], [3.897, 6.839, 21.645], [0.061, 1.583, 22.122], [1.122, 1.662, 16.231], [5.308, 8.585, 22.13], [3.895, 10.337, 21.642], [7.896, 10.332, 23.223], [9.155, 3.324, 21.637], [3.748, 6.814, 19.55], [7.899, 6.832, 23.223], [7.899, 3.329, 23.221], [2.259, 6.856, 17.946], [10.342, 1.53, 19.893], [3.937, 8.589, 23.603], [8.93, 3.208, 19.478], [10.221, 6.919, 17.881], [9.149, 6.834, 21.638], [1.108, 8.645, 18.269], [3.684, 10.396, 19.578], [1.497, 8.584, 23.65], [10.317, 5.126, 19.91], [2.646, 6.834, 23.227], [6.952, 4.716, 17.333], [6.432, 3.332, 21.83], [7.863, 2.908, 17.671], [5.945, 1.336, 16.242], [3.868, 3.466, 19.532], [1.182, 3.331, 21.83], [6.754, 5.08, 23.65], [6.29, 1.572, 18.248], [0.915, 5.065, 16.107], [4.806, 7.198, 17.769], [2.648, 3.331, 23.224], [4.145, 9.37, 15.829], [9.432, 8.714, 15.186], [1.175, 6.833, 21.837], [5.112, 8.475, 20.03], [1.173, 10.335, 21.836], [8.837, 6.718, 19.437], [2.644, 10.335, 23.227], [9.189, 8.584, 23.593], [5.875, 4.148, 15.753], [6.289, 8.51, 18.363], [3.939, 1.584, 23.599], [3.904, 3.33, 21.641], [1.188, 5.082, 18.31], [6.424, 6.834, 21.839], [1.502, 5.081, 23.65], [0.06, 8.584, 22.123], [5.315, 5.081, 22.126], [10.373, 3.371, 17.995], [2.305, 10.437, 17.935], [10.332, 8.618, 19.917], [9.145, 10.334, 21.636], [5.004, 5.208, 20.032], [5.142, 10.265, 18.21], [6.749, 8.583, 23.653], [7.836, 4.925, 19.341], [2.631, 1.644, 19.764], [1.496, 1.587, 23.651], [4.114, 0.869, 14.268], [8.934, 10.25, 19.503], [7.796, 1.457, 19.704], [3.943, 5.082, 23.595], [9.189, 1.578, 23.596], [2.408, 3.428, 18.025], [2.57, 8.634, 19.689], [0.172, 4.253, 14.008], [1.539, 8.709, 16.136], [8.593, 0.261, 13.148], [3.353, 7.514, 16.296], [10.107, 3.365, 15.919], [5.307, 0.07, 15.323], [2.294, 0.051, 15.816], [7.397, 9.468, 13.237], [7.729, 7.787, 12.889], [9.737, 6.622, 15.906], [0.469, 8.697, 13.784], [9.084, 1.726, 15.121], [5.087, 1.596, 19.99], [7.469, 6.855, 17.746], [6.796, 9.644, 14.9], [0.552, 6.736, 14.201], [2.537, 5.148, 19.795], [8.86, 10.343, 16.161], [1.842, 10.324, 13.75]]}, "structure_after_r2SCAN": {"cell_angstrom": [10.5, 10.5, 29.0], "elements": "Si O O Si Si Si Si O O Si Si O Si O O O O O O Si O O Si O O O O Si O Si O Si O O O O O O Si O O O Si O Si O Si Si O Si O Si Si O O Si O O O O O O O Si O Si O O O O O O O O O Hf Hf Hf O O O Hf O Hf O Hf O Hf Hf Hf O O O Hf O O Hf Hf O O Hf Hf O O O Hf O O Hf O O Hf O O O O O Hf Hf O O Hf O O Hf O O Hf Hf O O O O O O O O O O O Hf O O O O O O O O Sc Sc Ge Sc Ge O Sc Sc O O O O O O Sc O", "tags": "000110000011010101110110011001011111011101001111100011011110010010101010121212222212222122112112112121211122111211212122112212222111211211211122111111111111111111111", "positions_angstrom": [[0.76, 0.581, 6.04], [4.452, 4.374, 8.206], [8.65, 3.185, 6.929], [3.632, 3.709, 12.428], [0.305, 5.42, 9.803], [4.683, 7.5, 6.74], [5.706, 1.906, 6.133], [0.191, 9.733, 6.747], [2.17, 0.05, 5.388], [8.631, 1.666, 6.34], [5.735, 6.834, 10.455], [4.195, 6.441, 10.139], [9.533, 9.768, 7.89], [5.056, 3.783, 13.204], [4.379, 6.017, 6.127], [0.639, 4.631, 11.182], [1.183, 1.844, 6.966], [2.628, 4.744, 13.113], [9.085, 4.972, 16.033], [8.741, 1.925, 13.494], [5.341, 3.475, 5.868], [5.523, 10.181, 9.633], [7.654, 6.2, 12.56], [3.704, 10.429, 7.643], [3.813, 7.754, 8.096], [3.942, 10.312, 11.77], [10.193, 6.937, 9.97], [9.352, 4.511, 7.533], [2.787, 3.875, 6.23], [1.919, 5.499, 14.4], [4.206, 8.718, 5.749], [6.379, 4.016, 14.121], [10.279, 9.594, 9.346], [7.344, 2.743, 13.663], [10.649, 10.274, 17.673], [6.526, 10.362, 12.107], [7.197, 1.58, 5.59], [5.507, 8.204, 11.285], [3.586, 3.414, 9.322], [6.505, 5.86, 11.473], [8.646, 0.603, 7.583], [3.749, 3.987, 10.824], [1.56, 3.396, 7.177], [2.054, 3.38, 8.722], [2.928, 7.044, 9.296], [3.302, 6.274, 14.87], [0.424, 8.405, 10.29], [3.34, 0.711, 12.97], [2.038, 8.235, 9.955], [7.62, 7.162, 7.888], [9.89, 1.242, 5.347], [4.726, 0.668, 8.673], [5.341, 9.777, 11.187], [2.977, 2.205, 12.535], [8.622, 8.436, 7.885], [10.179, 4.285, 12.449], [6.881, 6.958, 9.314], [3.968, 1.832, 9.525], [7.045, 5.505, 13.864], [9.582, 4.357, 9.129], [0.354, 4.46, 6.898], [0.28, 8.75, 11.846], [4.675, 0.869, 5.413], [4.265, 4.461, 6.582], [9.577, 2.769, 12.386], [3.661, 10.243, 6.018], [1.787, 5.857, 9.09], [8.454, 5.859, 7.304], [8.099, 10.2, 17.592], [5.608, 1.663, 7.75], [9.045, 5.444, 12.288], [6.298, 7.531, 7.001], [5.901, 3.423, 18.087], [7.293, 1.623, 23.486], [8.31, 8.545, 19.576], [5.855, 1.622, 21.96], [1.722, 1.796, 18.156], [0.61, 5.117, 21.956], [6.967, 10.371, 21.673], [9.738, 5.116, 23.424], [4.441, 6.877, 21.48], [0.605, 1.622, 21.957], [1.485, 1.682, 16.107], [5.852, 8.623, 21.966], [4.439, 10.375, 21.477], [8.44, 10.37, 23.058], [9.699, 3.362, 21.472], [4.281, 6.843, 19.381], [8.443, 6.87, 23.058], [8.443, 3.367, 23.056], [2.773, 6.882, 17.792], [10.853, 1.568, 19.733], [4.482, 8.627, 23.438], [9.417, 3.242, 19.33], [10.728, 6.95, 17.749], [9.693, 6.872, 21.473], [1.606, 8.671, 18.127], [4.182, 10.438, 19.42], [2.041, 8.622, 23.485], [10.838, 5.184, 19.762], [3.19, 6.872, 23.062], [7.393, 4.762, 17.223], [6.976, 3.37, 21.664], [8.346, 2.947, 17.522], [6.37, 1.392, 16.089], [4.366, 3.497, 19.377], [1.726, 3.37, 21.665], [7.298, 5.118, 23.486], [6.792, 1.589, 18.091], [1.339, 5.076, 15.976], [5.332, 7.218, 17.59], [3.192, 3.37, 23.059], [4.531, 9.415, 15.715], [9.801, 8.757, 15.102], [1.719, 6.872, 21.672], [5.649, 8.496, 19.86], [1.717, 10.373, 21.671], [9.352, 6.756, 19.298], [3.188, 10.373, 23.062], [9.734, 8.622, 23.428], [6.225, 4.191, 15.701], [6.8, 8.55, 18.192], [4.483, 1.622, 23.434], [4.448, 3.368, 21.476], [1.69, 5.123, 18.159], [6.968, 6.873, 21.674], [2.046, 5.119, 23.485], [0.604, 8.622, 21.958], [5.859, 5.119, 21.961], [10.857, 3.43, 17.865], [2.77, 10.492, 17.804], [10.852, 8.657, 19.772], [9.689, 10.372, 21.471], [5.539, 5.252, 19.854], [5.623, 10.286, 18.04], [7.294, 8.621, 23.488], [8.348, 4.968, 19.197], [3.141, 1.693, 19.618], [2.041, 1.625, 23.486], [4.418, 0.915, 14.203], [9.44, 10.285, 19.356], [8.304, 1.491, 19.561], [4.487, 5.121, 23.43], [9.733, 1.617, 23.431], [2.908, 3.467, 17.86], [3.095, 8.662, 19.519], [0.4, 4.306, 13.909], [1.976, 8.72, 16.009], [8.863, 0.324, 13.051], [3.832, 7.537, 16.14], [10.49, 3.394, 15.791], [5.676, 0.125, 15.212], [2.686, 0.071, 15.706], [7.696, 9.509, 13.083], [7.967, 7.82, 12.737], [10.072, 6.678, 15.829], [0.807, 8.723, 13.711], [9.418, 1.799, 14.985], [5.602, 1.605, 19.83], [8.009, 6.906, 17.57], [7.103, 9.65, 14.742], [0.867, 6.773, 14.122], [3.057, 5.18, 19.634], [9.337, 10.432, 16.036], [2.128, 10.373, 13.678]]}, "run_times": ["melt and quench of 2 cells with the learned potential PET-MAD, 64 runs (165 atoms): 1,991 to 5,880 s each on 4 vCPUs (AMD EPYC, Intel Xeon).", "r²SCAN relaxation, 128 runs (165 atoms): 129 to 1,307 s each on 16 vCPUs (AMD EPYC, Intel Xeon).", "HSE06 single point, 4 runs (165 atoms): 437 to 1,139 s each on 16 vCPUs (AMD EPYC, Intel Xeon)."]}